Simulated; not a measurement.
{"material": "amorphous Ag₁₉Se₈₁", "nominal_atomic_percent": {"Ag": 19.0, "Se": 81.0}, "how_its_cells_were_made": "The learned potential PET-MAD-S 1.6 cooled 6 melts of about 100 atoms (starting temperature 700 to 800 K) at 5.4 to 6.2 K/ps, under 1 GPa and with its pressure corrected to DFT's, to 45% of their starting temperature, and then to 300 K in a few ps. VASP, in r²SCAN+rVV10 without spin, then relaxed each glass's atoms and volume at 0 K. The melts were cooled under a load, which was chosen to bring six trial glasses near their measured densities. So fast a quench leaves more disorder than a real glass has, and the composition may really crystallise or unmix.", "cell": "Number 2 of 6. One cell's values scatter about the glass's.", "atoms_in_the_cell": {"Ag": 18, "Se": 79}, "structure": {"method": "A learned potential's quench, last relaxed in r²SCAN+rVV10 by our DFT code.", "cubic_cell_side_angstrom": 13.726, "positions_angstrom": {"Ag": [[8.45, 11.85, 9.49], [11.34, 2.95, 7.39], [4.26, 6.56, 4.38], [7.15, 11.02, 0.23], [1.46, 3.01, 4.66], [13.35, 4.1, 11.09], [4.9, 4.48, 6.27], [10.47, 9.78, 4.3], [13.11, 10.29, 2.87], [0.91, 6.87, 10.96], [2.24, 2.66, 11.44], [0.03, 1.08, 12.54], [7.97, 13.59, 5.12], [3.68, 6.21, 0.04], [6.39, 8.54, 3.79], [1.51, 1.17, 8.13], [11.2, 8.6, 9.58], [9.37, 0.21, 13.54]], "Se": [[13.06, 11.78, 7.76], [11.98, 2.89, 13.05], [2.36, 8.71, 5.63], [13.4, 9.36, 7.94], [10.94, 11.06, 10.39], [5.61, 5.21, 11.41], [12.97, 1.82, 5.7], [6.68, 13.41, 13.16], [7.33, 13.71, 10.91], [6.79, 11.22, 4.03], [5.56, 8.41, 9.36], [13.0, 2.2, 9.24], [2.77, 5.2, 8.37], [5.97, 1.35, 4.06], [8.5, 11.33, 2.4], [11.69, 8.22, 2.09], [9.62, 6.68, 5.21], [0.56, 12.12, 1.27], [7.0, 8.36, 0.0], [3.25, 0.89, 1.75], [5.95, 9.74, 12.14], [6.23, 6.94, 5.99], [11.52, 0.6, 10.18], [9.0, 5.49, 12.65], [2.42, 5.21, 6.04], [9.41, 1.94, 6.02], [1.14, 3.24, 0.93], [5.2, 8.76, 7.12], [9.78, 11.22, 12.44], [3.28, 2.98, 9.04], [0.03, 5.72, 8.88], [7.16, 4.35, 7.42], [10.12, 5.1, 8.01], [12.31, 8.43, 6.13], [1.54, 4.75, 12.88], [3.21, 10.58, 2.55], [7.7, 2.1, 7.63], [4.74, 1.76, 6.18], [7.87, 4.07, 3.58], [11.68, 1.13, 3.96], [5.09, 2.99, 11.91], [11.64, 12.31, 4.27], [2.34, 0.12, 12.08], [4.89, 12.26, 8.32], [2.2, 9.7, 12.93], [9.09, 13.64, 2.43], [2.61, 0.92, 5.7], [10.24, 1.96, 11.76], [3.11, 10.86, 4.91], [11.33, 5.02, 4.56], [8.94, 7.72, 3.22], [6.73, 5.65, 2.24], [4.42, 8.66, 2.01], [5.38, 0.4, 9.61], [4.79, 4.34, 1.59], [0.79, 4.72, 2.8], [0.32, 10.24, 11.73], [11.27, 10.93, 0.52], [9.19, 7.8, 12.85], [12.65, 8.2, 12.24], [9.22, 12.29, 7.05], [9.04, 8.5, 7.88], [13.39, 7.44, 0.58], [9.33, 3.08, 2.06], [11.43, 6.0, 9.72], [3.26, 11.18, 9.64], [0.45, 8.21, 4.38], [7.8, 9.26, 9.77], [5.94, 2.64, 0.39], [13.61, 12.05, 5.49], [7.84, 5.16, 10.61], [1.28, 0.11, 2.74], [11.17, 4.66, 2.32], [1.64, 12.87, 9.99], [12.25, 13.18, 0.43], [2.49, 6.49, 2.52], [4.88, 13.28, 3.0], [8.5, 10.22, 6.2], [3.14, 7.81, 11.79]]}}, "density": {"method": "The volume that VASP's r²SCAN+rVV10 gave after the learned potential's quench.", "known_error": "It was about 4% under the measured density in 32 chalcogenide glasses and films.", "g_per_cm3": 5.25}, "thermal_conductivity": {"method": "Calculated by the harmonic theory of Allen and Feldman, in r²SCAN+rVV10 without spin, by our plane-wave PAW DFT code. That relaxed the cell's atoms again at its volume, to 0.003 eV/Å, and found its force constants by perturbation theory, at 420 eV and Γ. They were interpolated to 4×4×4 wavevectors. The long-ranged forces of the Born charges are left out in this cell, where the filled and empty levels at that k-point, which may be a defect's, lie within 0.5 eV, and the levels there are smeared by 0.05 eV. A mode's diffusivity sums its couplings to the others by the heat flux, and we gave that sum's delta function a Gaussian's standard deviation of 0.34 meV, which is four spacings of the lower half of the modes. The modes have Bose–Einstein statistics, and the structure is frozen at every temperature. Anharmonicity, the long free paths of sound waves, any electrons' heat and a film's interfaces are left out.", "known_error": "It usually reads low, and it failed its check on changes. For about 35 chalcogenide glasses and films at room temperature, it gave a median of about 0.75 of the measured value, and 0.6 to 1.15 for eight in ten. Most bulk selenides read about 0.7, as did Ge₂Sb₂Te₅, the best-measured film, while one laboratory's films and two Te-rich glasses mostly read high. It followed the changes among bulk Ge–Ga–Se glasses, but among like tellurides it did worse than assuming none. Other temperatures are unchecked, and many such glasses soften or crystallise below 600 K.", "at_300_k_w_per_m_k": 0.167, "along_x_y_and_z_at_300_k_w_per_m_k": [0.173, 0.165, 0.162], "by_temperature_w_per_m_k": {"100 K": 0.154, "150 K": 0.162, "200 K": 0.164, "250 K": 0.166, "300 K": 0.167, "400 K": 0.167, "500 K": 0.168, "600 K": 0.168}}, "run_times": ["r²SCAN+rVV10 relaxation, perturbation theory and Allen–Feldman sums in our DFT code (97 atoms): 3,263 s on 16 vCPUs (AMD EPYC)."]}